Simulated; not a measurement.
{"formula": "Ti2CoNi", "space_group": "Amm2", "property": "plasma frequency and Fermi velocity", "method": {"name": "r²SCAN", "program": "The DFT code and BoltzTraP2 26.3.1", "known_error": "In our tests on 28 metals, its plasma frequencies missed the measured ones by 13% in the median and were mostly too high, most of all in the magnets Fe and FeSn, at 1.7 and 2.6 times the measured."}, "notes": ["BoltzTraP2 interpolated the bands from 350 irreducible k-points. The sums over the Fermi surface are at 300 K, without spin–orbit coupling. The plasma frequency is Drude's, unscreened. All electrons are taken to have one mean free path λ, which isn't calculated. Correlations that make electrons heavier are left out.", "These are the figures of the magnetic order that is given, and can change much with that order.", "The remaining notes are on the crystal's structure and ground state.", "r²SCAN puts the magnetic metals Cr, Fe and Co too low in energy beside many of their compounds, so one that has been made can seem unstable, most of all where that element is among its competing phases."], "caution": "The crystal's structure or ground state is in some doubt; see the notes after the results.", "structure": {"cell": {"a": 4.011, "b": 2.886, "c": 9.204}, "sites": [["Ti", "2a", 0, 0, 0], ["Ti", "2b", 0.5, 0, 0.2854], ["Co", "2a", 0, 0, 0.7314], ["Ni", "2b", 0.5, 0, 0.5568]], "relaxed_in": "r²SCAN", "starting_structure": "a guess, made by putting other elements into another crystal's structure, and relaxing or resizing it with learned potentials"}, "values": {"plasma_frequency_eV": 3.24, "rms_fermi_velocity_1e5_m_per_s": 2.59, "resistivity_times_mean_free_path_1e-16_ohm_m2": 13.0, "lowest_plasma_frequency_eV": 2.89, "highest_plasma_frequency_eV": 3.65, "resistivity_times_mean_free_path_along_best_axis_1e-16_ohm_m2": 10.9, "resistivity_times_mean_free_path_along_worst_axis_1e-16_ohm_m2": 15.6}, "ground_state": {"method": "r²SCAN", "program": "dft", "energy_above_hull_meV_per_atom": 85, "magnetic_order": "antiferromagnetic"}, "notes_on_the_results": {"notes": ["The plasma frequency is 3.65 eV along b, 3.11 along a and 2.89 along c, with a root mean square of 3.24. On their own k-mesh, these sums have 0.80 states per eV and atom at the Fermi level.", "The resistivity times λ is 10.9 × 10⁻¹⁶ Ω m² along b, 13.5 along a and 15.6 along c, with a harmonic mean of 13.0.", "The remaining notes are on the crystal's structure and ground state.", "Another structure of this formula, one from the Materials Project in space group P4/mmm, lies 46 meV per atom below the crystal.", "DFT often gives a metal weak moments that the real one lacks, so this one's may not be real."]}, "run_times": {"this_property": ["r²SCAN single point with band energies, 3 runs (8 atoms, 2,160 k-points, spin-polarised): from 47 s (bands at 135 k-points) to 66 s (bands at 320 k-points) on 16 vCPUs (AMD EPYC), summing to 2.9 min.", "BoltzTraP2, band interpolation and Boltzmann transport, 2 runs (8 atoms, 10 bands): 6 s (135 irreducible k-points) and 6 s (350 irreducible k-points) on 4 vCPUs.", "Together these used 47 vCPU-minutes."]}}